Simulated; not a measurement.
{"formula": "Sr(HF2)F", "space_group": "P2_1/c", "property": "refractive index and optical absorption", "method": {"name": "r²SCAN by independent particles, moved to HSE06's gap, without excitons, local fields, phonons or spin–orbit coupling", "program": "dft", "known_error": "In our tests on 54 crystals with direct gaps over 1.2 eV, it missed the refractive index measured below the gap by 3% on average, while Abbe numbers were about a quarter too high, and absorption near the edge was often only half the measured."}, "notes": ["The onsets rest on HSE06's gap, which is too narrow in such halides, and leave out excitons, which lower a real edge and so take back part of that error. In our tests on five, that gap lay from 1.5 eV under the measured edge of absorption to 0.3 above it.", "The remaining notes are on the crystal's structure and ground state.", "The gap of a halide in r²SCAN is typically 25 to 35% too narrow, by our tests."], "caution": "The crystal's structure or ground state is in some doubt; see the notes after the results.", "structure": {"cell": {"a": 4.975, "b": 6.696, "c": 8.683, "beta": 110.2}, "sites": [["Sr", "4e", 0.1515, 0.1464, 0.2071], ["H", "4e", 0.2782, 0.5685, 0.062], ["F", "4e", 0.1042, 0.151, 0.9225], ["F", "4e", 0.2427, 0.6145, 0.9325], ["F", "4e", 0.3319, 0.5241, 0.1984]], "relaxed_in": "r²SCAN", "starting_structure": "a calculated one from the Alexandria database"}, "values": {"refractive_index_at_long_wavelengths": 1.41, "electronic_permittivity": 2.0, "refractive_index_at_589_nm": 1.42, "refractive_index_at_589_nm_by_polarisation": {"at 7° from a": 1.39, "along b": 1.41, "nearly perpendicular to the ab plane": 1.45}, "birefringence_at_long_wavelengths": 0.063, "birefringence_at_589_nm": 0.064, "abbe_number": 110, "onset_of_direct_absorption_at_1_per_μm_eV": 9.04, "onset_above_band_gap_eV": 0.12, "onset_of_direct_absorption_at_10_per_μm_eV": 10.24, "direct_absorption_at_589_nm_per_μm": 0, "efficiency_of_an_ideal_solar_cell_0.5_μm_thick_by_direct_absorption_percent": 0.0}, "measured": ["Measured on SrF2(HF) (phase not stated): refractive index 1.437 (at 589 nm, middle principal value).", "Measured on SrF2(HF) (phase not stated): refractive index 1.472 (at 589 nm, greatest principal value).", "Measured on SrF2(HF) (phase not stated): refractive index 1.418 (at 589 nm, least principal value)."], "ground_state": {"method": "r²SCAN", "program": "dft", "energy_above_hull_meV_per_atom": 50, "magnetic_order": "none"}, "notes_on_the_results": {"notes": ["Every transition is moved up by 1.35 eV, which makes the least direct gap 8.93 eV, as in HSE06. That is also its band gap, to within 0.02 eV.", "The transition across r²SCAN's least direct gap, at Γ, is weak: its Kane energy 2|p|²/m is 0.99 eV, as a mean over polarisations. The first transition at that point whose mean Kane energy is 1 eV or more lies 0.11 eV higher.", "Some polarisation reaches 1 per μm at 8.96 eV, and at 9.16 eV all of them do, a spread of 0.20 eV. The first polarisation lies at 8° from c and the last at 48° from a, 71° apart.", "Up to 16 eV, the mean ε₂, smoothed by 0.1 eV, has a peak of 2.6 at 13.6 eV.", "The remaining notes are on the crystal's structure and ground state.", "The crystal's relaxation moved far from the starting structure."]}, "run_times": {"this_property": ["HSE06 single point with band energies (20 atoms, 24 k-points, bands at 5 k-points): 24 s on 16 vCPUs (Intel Xeon).", "r²SCAN single point with independent-particle optics (20 atoms, 72 k-points, 36-point k-mesh for the optics, 156 bands, k·p interpolation between the k-points): 2.3 min on 4 vCPUs (Intel Xeon).", "r²SCAN single point with independent-particle optics (20 atoms, 72 k-points, 1 k-point for the optics, 68 empty bands): 44 s on 4 vCPUs (Intel Xeon).", "Together these used 19 vCPU-minutes."]}}